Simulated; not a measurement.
{"formula": "Fe2NbAl", "space_group": "Fm-3m", "property": "phonon spectrum", "method": {"name": "harmonic phonons by finite displacements in r²SCAN", "program": "The DFT code for the forces and phonopy 4.13 for the interpolation, with our own scripts for the force constants and sums", "known_error": "In our tests of r²SCAN on insulators without moments, the highest optical frequency at Γ, without any longitudinal shift, was typically 1.3% from the measured one (91 crystals) and the entropy at 298 K 1.2% (62), with nine in ten within about 6 and 4%, but one soft polar mode was 30% too low."}, "notes": ["The force constants are from frozen waves at 8 distinct wavevectors, on a superlattice that is at least 16 Å across.", "The LO–TO splitting is from Born charges and ε∞ found by perturbation theory with r²SCAN.", "The optical frequencies at Γ are without the shift of the longitudinal modes.", "The sums over the modes are given whether or not the crystal survives to each temperature, and leave out anharmonicity and thermal expansion.", "An instability between the calculated wavevectors could be missed, as could a weak one to a uniform strain.", "The Debye temperature is that of a Debye spectrum with the same mean frequency, and can lie far from the usual one, which rests on the sound waves.", "The dispersion's lines are in the reciprocal axes of the conventional cell, and run from Γ up to the wave that doubles the primitive cell. A point with * is interpolated, which is least sure for the lowest branches, and can make a real mode imaginary. At ζ = 0 the longitudinal modes have their shift for that direction.", "The remaining notes are on the crystal's structure and ground state.", "r²SCAN puts the magnetic metals Cr, Fe and Co too low in energy beside many of their compounds, so one that has been made can seem unstable, most of all where that element is among its competing phases.", "In an intermetallic compound, boride, carbide or silicide of a transition metal, the gap in r²SCAN can be too wide as well as too narrow."], "values": {"has_imaginary_modes": false, "highest_frequency_cm-1": 403, "optical_frequencies_at_gamma_cm-1": [245, 245, 245, 297, 297, 297, 348, 348, 348], "highest_longitudinal_frequency_at_gamma_cm-1": 383, "frequencies_at_zone_boundary_cm-1": {"L": [169, 169, 228, 228, 249, 259, 259, 260, 303, 351, 351, 353], "X": [188, 188, 201, 230, 230, 237, 237, 263, 293, 360, 360, 397]}, "dispersion_cm-1": {"(ζ, 0, 0)": {"ζ = 0": [0, 0, 0, 245, 245, 297, 297, 297, 301, 348, 348, 383], "ζ = 1/4*": [62, 62, 103, 244, 244, 287, 287, 293, 294, 351, 351, 389], "ζ = 1/2": [120, 120, 186, 242, 242, 264, 264, 272, 284, 356, 356, 400], "ζ = 3/4*": [167, 167, 212, 233, 233, 248, 248, 270, 273, 359, 359, 402], "ζ = 1": [188, 188, 201, 230, 230, 237, 237, 263, 293, 360, 360, 397]}, "(ζ, ζ, 0)": {"ζ = 0": [0, 0, 0, 245, 245, 297, 297, 297, 301, 348, 348, 383], "ζ = 1/4*": [85, 87, 142, 244, 247, 268, 284, 286, 309, 349, 352, 380], "ζ = 1/2": [150, 161, 213, 242, 245, 254, 260, 264, 307, 349, 360, 361], "ζ = 3/4*": [184, 197, 199, 235, 235, 241, 256, 256, 288, 356, 362, 383], "ζ = 1": [188, 188, 201, 230, 230, 237, 237, 263, 293, 360, 360, 397]}, "(ζ, ζ, ζ)": {"ζ = 0": [0, 0, 0, 245, 245, 297, 297, 297, 301, 348, 348, 383], "ζ = 1/8*": [54, 54, 91, 246, 246, 282, 291, 291, 309, 349, 349, 381], "ζ = 1/4": [104, 104, 170, 246, 246, 265, 276, 276, 316, 350, 350, 371], "ζ = 3/8*": [147, 147, 227, 239, 239, 257, 261, 261, 314, 351, 351, 356], "ζ = 1/2": [169, 169, 228, 228, 249, 259, 259, 260, 303, 351, 351, 353]}}, "density_of_states": {"bin_width_cm-1": 25, "percent_of_modes": [0, 0, 0, 1, 2, 3, 6, 7, 7, 20, 20, 8, 3, 1, 19, 4, 0]}, "mean_frequency_cm-1": 263, "mean_frequency_by_element_cm-1": {"Fe": 250, "Nb": 217, "Al": 334}, "debye_temperature_of_the_mean_frequency_K": 505, "widest_gap_cm-1": 31, "branch_groups": [{"branches": 9, "range_cm-1": [0, 317], "kinetic_energy_percent": {"Fe": 63, "Nb": 31}}, {"branches": 3, "range_cm-1": [348, 403], "kinetic_energy_percent": {"Al": 80, "Fe": 12}}], "zero_point_energy_meV_per_atom": 48.9, "vibrational_free_energy_meV_per_atom": {"50 K": 49, "100 K": 48, "200 K": 39, "298 K": 20, "600 K": -76, "1000 K": -261}, "vibrational_entropy_J_per_K_mol_atoms": {"50 K": 0.5, "100 K": 3.9, "200 K": 13.7, "298 K": 21.8, "600 K": 38.0, "1000 K": 50.4}, "isochoric_heat_capacity_J_per_K_mol_atoms": {"50 K": 1.7, "100 K": 9.2, "200 K": 18.5, "298 K": 21.7, "600 K": 24.1, "1000 K": 24.6}, "isochoric_specific_heat_at_298_K_J_per_g_K": 0.375, "mean_on_site_force_constant_N_per_m": {"Fe": 215, "Nb": 280, "Al": 184}, "rms_displacement_along_one_axis_at_298_K_Å": {"Fe": 0.054, "Nb": 0.05, "Al": 0.06}, "rms_displacement_along_one_axis_at_0_K_Å": {"Fe": 0.036, "Nb": 0.03, "Al": 0.045}}, "structure": {"cell": {"a": 5.875}, "sites": [["Fe", "8c", 0.25, 0.25, 0.25], ["Nb", "4a", 0, 0, 0], ["Al", "4b", 0.5, 0.5, 0.5]], "relaxed_in": "r²SCAN", "starting_structure": "a calculated one from the Open Quantum Materials Database"}, "ground_state": {"method": "r²SCAN", "program": "dft", "energy_above_hull_meV_per_atom": 18, "magnetic_order": "none"}, "notes_on_the_results": {"notes": ["The zone's boundary is listed only where a wave doubles the cell. The softest mode there has 65% of its kinetic energy on Nb and 35% on Fe, and moves the atoms mostly across the wavevector. Nb moves furthest."]}, "run_times": {"this_property": ["r²SCAN single point, 3 runs (4 atoms, 1,024 k-points): 9 to 27 s each on 4 vCPUs (AMD EPYC), summing to 62 s.", "r²SCAN single point, 16 runs: from 15 s (8 atoms, 512 k-points) to 32 s (16 atoms, 256 k-points) on 16 vCPUs (AMD EPYC), summing to 6.5 min.", "r²SCAN DFPT permittivity and Born charges with their ground state (4 atoms, 9×9×9 k-mesh, 13×13×13 k-mesh for the density and further k-points of its own for the field's response): 24 s on 4 vCPUs (AMD EPYC).", "phonopy, phonon spectrum and thermal properties from given force constants (4 atoms): 2 s on 4 vCPUs (AMD EPYC).", "phonopy, phonon density of states from given force constants (4 atoms): 2 s on 4 vCPUs (AMD EPYC).", "phonopy, phonon dispersion from given force constants (4 atoms): 2 s on 4 vCPUs (AMD EPYC).", "Together these used 1.8 vCPU-hours."]}}